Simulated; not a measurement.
{"formula": "YbSe2", "space_group": "P4/nmm", "property": "phonon-limited electrical resistivity", "method": {"name": "An attempt at harmonic phonons and their coupling to the electrons by linear response in r²SCAN, without spin–orbit coupling", "program": "dft", "known_error": "In our tests, several metals that have been made had an imaginary phonon in PBEsol, and of the 48 that didn't, three had one in r²SCAN."}, "notes": ["The run wasn't on the structure given, but on the one to which it relaxes again in r²SCAN without moments.", "The remaining notes are on the crystal's structure and ground state.", "r²SCAN binds trivalent Yb too weakly, by about 0.6 eV for each Yb atom beyond its usual error, and divalent YbCl₂ by 0.4, in our tests against measurement. It also puts Yb's filled 4f levels too high, which narrows the gap of a compound of divalent Yb or closes it.", "r²SCAN can give a metal moments that are too large, or that the real one lacks, and can choose the wrong order."], "caution": "The crystal's structure or ground state is in some doubt; see the notes after the results.", "structure": {"origin_choice": 2, "cell": {"a": 3.977, "c": 8.625}, "sites": [["Yb", "2c", 0.25, 0.25, 0.2897], ["Se", "2a", 0.75, 0.25, 0], ["Se", "2c", 0.25, 0.25, 0.6331]], "relaxed_in": "r²SCAN", "starting_structure": "a calculated one from the Materials Project"}, "values": {"resistivity_300K_microohm_cm": null}, "ground_state": {"method": "r²SCAN", "program": "dft", "energy_above_hull_meV_per_atom": 40, "magnetic_order": "ferromagnetic", "kind_of_order_is_decided_in_this_method": false}, "notes_on_the_results": {"notes": ["No value is given. The ground state has moments, which a run in PBEsol didn't keep, and this calculation is of the crystal without them. r²SCAN treats the f electrons of Yb as ordinary band electrons, which is wrong where they are nearly localised. Semilocal functionals put Yb's filled 4f levels too high, which makes metals of some of its compounds that are really insulators, and this may be one.", "Its phonons are real at the calculated wavevectors but come out imaginary between them, as they do in a crystal that is nearly unstable, or on a mesh that is too coarse. One such is 7.0i meV, at q = (0.38, 0, 0.04) in the reciprocal axes of the cell that is given, which may be a real instability or the interpolation's fault. There were 3 runs, in which the phonons' mesh, the k-points and the Fermi surface's mesh stood for supercells of the following widths. At 11, 34 and 90 Å, some phonons came out imaginary between the calculated wavevectors. At 14, 28 and 113 Å, a calculated phonon was imaginary, at 1.0i meV. At 16, 32 and 96 Å, some phonons came out imaginary between the calculated wavevectors. No larger mesh was tried, by our limits on a calculation's memory and time.", "The remaining notes are on the crystal's structure and ground state.", "Learned potentials relaxed some other structures of this formula and put them higher, and DFT didn't calculate them, so one may still be lower.", "A distortion to a lower symmetry strains the crystal by up to 0.4%, which is averaged out in the structure that is given.", "With an open 4f shell on Yb, the crystal may really have a gap: in our tests r²SCAN left none in NaYbS₂, to which HSE06 gave 2.2 eV.", "Spin–orbit coupling takes the ground state's density of states at the Fermi level from 1.48 to 2.84 per eV per atom. So large a change may come from a sharp peak, and is then unreliable.", "Spin–orbit coupling takes the ground state's largest spin moment from 0.53 to 0.34 μB."]}, "run_times": {"this_property": ["r²SCAN single point, 2 runs (6 atoms): 4 s (64 k-points) and 7 s (648 k-points) on 4 vCPUs (AMD EPYC).", "r²SCAN relaxation (6 atoms, 294 k-points, 5 steps): 10 s on 4 vCPUs (AMD EPYC).", "r²SCAN DFPT electron–phonon coupling with its ground state, Boltzmann resistivity and Eliashberg equations, completed despite an imaginary phonon (6 atoms, 216 k-points, 8-point q-mesh, 4,096-point fine k- and q-mesh): 50 min on 16 vCPUs (Intel Xeon).", "r²SCAN DFPT electron–phonon coupling with its ground state, Boltzmann resistivity and Eliashberg equations, stopped early after an imaginary phonon, 2 runs (6 atoms): 17 min (128 k-points, 16-point q-mesh) and 65 min (256 k-points, 32-point q-mesh) on 60 vCPUs (AMD EPYC).", "Together these used 96 vCPU-hours."]}}